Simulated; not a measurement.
{"step": "CH3Cl* → CH3* + Cl*", "face": "TiN(100)", "about": "Part of a network of reactions for the thermal atomic layer deposition of TiN on itself. The slab was cut from the crystal at rev-vdW-DF2's lattice (a = 4.230 Å), and is 6.4 Å thick, with its lowest 50% of atoms held and N and Ti outermost. In rev-vdW-DF2 it had the lowest surface energy of 6 endings with the film's own formula, of 6 low-index faces that aren't polar, each in its smallest cell. In rev-vdW-DF2's tests of this slab with Cl, CO and an adatom, a finer k-mesh than the energies' moved an energy of adsorption by up to 0.03 eV (1.4%), a wider cell (where the site was the same) by 0.010 eV (0.5%), and more held layers by 0.12 eV (6.2%), where the percentages are of those energies' mean size. Its low work function can bring the program's warning of density in the vacuum, but 7.5 Å more vacuum moved the energies of NH₃, NH₂ and Br by under 0.001 eV (0.1% of their binding). Vibrations are taken on a rigid slab, so by the reduced mass the stretch of a bond to one of its N, other than H's, can be a quarter or more too low.", "method": "Plane-wave PAW DFT in our DFT code. rev-vdW-DF2 made the structures and vibrations, from starts that learned potentials proposed, and r²SCAN+rVV10, optB88-vdW and RPBE are single points on those structures. optB88-vdW is close kin to rev-vdW-DF2, so their agreement shows little, and RPBE has no dispersion, so it binds large fragments too weakly. A star marks what is adsorbed. Each fragment is alone in its cell on a clean face, where a film that grows is crowded and rough. Energies are electronic, with no zero-point energy unless they say so. The slab is Ti48N48, with its lowest 48 atoms held, in a cell of 1.07 nm² by 25 Å, with a dipole correction. Its k-mesh is 2×2 shifted for structures and 3×3 for energies, which are extrapolated from a Gaussian smearing of 0.2 eV. Each energy had a search for lower electronic states. rev-vdW-DF2's also tested for a magnet, and the other methods have spin only where it found one. Wavenumbers are with the slab held still, so by the reduced mass the stretch of a bond to one of its atoms is too low, by up to about half where that atom is much the lighter. Reactants and products are each at their lowest found, and apart, from runs that aren't among those timed here. Free molecules and solids were relaxed in rev-vdW-DF2 too, in cells and meshes of their own, and each method has one cutoff for them and the slab. Atoms count as bonded within 1.22 times the sum of their covalent radii plus 0.1 Å, and hollows of different stacking aren't told apart.", "search": "The learned potential PET-MAD began 18 scans and 40 guesses with the bonds half made, and refined the lowest, which it also tried at 24 other places. Another learned potential climbed from 32 copies of the lowest tops. DFT tried 3 of the lowest paths, and a lower one may exist. Moves between sites and conformers are taken to be faster than the step. One calculator jumped between all these structures, which is the likely cause of any warning on its trajectory's energy.", "known_errors": ["Against 15 barriers of small molecules on Ru, Rh, Ir and NiAl, derived from measurements (three are those of functionals that match molecular beams, one of them RPBE), the mean absolute error was 0.41 eV (46% of the mean size) in rev-vdW-DF2, 0.50 (55%) in r²SCAN+rVV10, 0.35 (39%) in optB88-vdW and 0.16 (18%) in RPBE. On average rev-vdW-DF2 put the 7 from the gas 0.56 eV (77%) too low, the 5 splittings on the surface 0.29 eV (31%) too low and the 3 recombinations 0.28 eV (22%) too high. In rev-vdW-DF2, 29 differences between them of over 0.2 eV (0.87 on average) were 58% off, and 86% had the right sign. So rev-vdW-DF2 missed our pass mark (0.2 eV and 25%, with differences under 50% off and 85% right in sign). RPBE met it. Trends between faces are barely tested. No measured case had a halogen, a precursor or a large ligand, or was on Mo or a silicide.", "A random 162 steps were searched again on PET-MAD alone, about three times as hard and from another seed. In rev-vdW-DF2 its top was over 0.1 eV lower (about 14% of a typical barrier) in 24, and that much higher in 11. Only 10 of the lower ones were converged saddles that lead to the products, and those were at most 0.5 eV lower.", "As a test of the program alone, VASP made r²SCAN+rVV10 single points on the same structures for 1099 steps of smaller fragments without spin. Its barriers differed from our DFT code's by a mean 0.004 eV (0.6% of their mean size), and by at most 0.03."], "outcome": "The top is a saddle that was converged on DFT's forces, with a negative curvature along its mode. DFT relaxations from its two sides gave the structures before and after it. Those could stop at 0.05 eV/Å, so either may be a shelf and no true minimum.", "top_above_the_reactants_eV": {"rev-vdW-DF2": 0.43, "r²SCAN+rVV10": 0.13, "optB88-vdW": 0.33, "RPBE": 0.42, "range": "0.30 eV, 92% of their mean size (0.30 eV without RPBE)"}, "top_above_the_free_molecule_eV": {"rev-vdW-DF2": -0.03, "r²SCAN+rVV10": -0.43, "optB88-vdW": -0.2, "RPBE": 0.53, "range": "0.96 eV, 323% of their mean size (0.40 eV without RPBE)", "signs": "differ, but only by RPBE's"}, "reaction_energy_eV": {"rev-vdW-DF2": -1.43, "r²SCAN+rVV10": -1.83, "optB88-vdW": -1.57, "RPBE": -1.55, "range": "0.40 eV, 25% of their mean size (0.40 eV without RPBE)", "signs": "agree"}, "rates": {"about": "By transition-state theory, at kT/h over the highest in free energy of the top and the two sides, with no tunnelling, diffusion or count of equivalent paths. Where two fragments meet, a constant is per site, and is to be multiplied by both coverages. The adsorbate's atoms vibrate harmonically on a rigid slab, with imaginary modes and those under 50 cm⁻¹ raised to that, which understates the entropy of what is loosely bound.", "°C": [200, 300, 400], "forward": {"rev-vdW-DF2_zero_point_change_to_the_top_eV": -0.15, "rev-vdW-DF2_prefactor_over_the_top_at_300_°C_per_s": "1.8e+13", "log10_rate_constant_per_s": {"rev-vdW-DF2": [10.1, 10.8, 11.3], "r²SCAN+rVV10": [13.0, 13.1, 13.1], "optB88-vdW": [11.2, 11.7, 12.0], "RPBE": [10.3, 10.9, 11.4], "range": [2.9, 2.3, 1.8], "range_without_RPBE": [2.9, 2.3, 1.8]}}, "backward": {"rev-vdW-DF2_zero_point_change_to_the_top_eV": -0.05, "rev-vdW-DF2_prefactor_over_the_top_at_300_°C_per_s": "2.5e+13", "log10_rate_constant_per_s": {"rev-vdW-DF2": [-6.0, -2.5, -0.1], "r²SCAN+rVV10": [-7.4, -3.8, -1.2], "optB88-vdW": [-6.4, -2.8, -0.3], "RPBE": [-7.1, -3.4, -0.8], "range": [1.4, 1.3, 1.1], "range_without_RPBE": [1.4, 1.3, 1.1]}}, "from_the_gas": {"about": "Of an ideal gas that is trapped at every collision, and then either leaves or takes this step, on 15 sites a nm².", "collisions_per_site_and_s_at_10_Pa": [11000.0, 10000.0, 9500.0], "log10_chance_per_collision": {"rev-vdW-DF2": [-0.7, -0.7, -0.6], "r²SCAN+rVV10": [0.0, 0.0, 0.0], "optB88-vdW": [0.0, 0.0, -0.1], "RPBE": [-6.5, -5.5, -4.7], "range": [6.5, 5.5, 4.7], "range_without_RPBE": [0.7, 0.7, 0.6]}}}, "in_rev-vdW-DF2": {"apart": {"CH3Cl*": "Cl to 1 Ti", "CH3*": "C to 1 Ti", "Cl*": "Cl to 1 Ti"}, "along_the_path": {"before": {"eV_against_the_top_on_the_structures_mesh": -0.61, "parting_C1–Cl5_Å": 1.8, "bonded": "Cl to 1 Ti"}, "top": {"eV_against_the_top_on_the_structures_mesh": 0.0, "parting_C1–Cl5_Å": 2.53, "bonded": "Cl to 1 Ti"}, "after": {"eV_against_the_top_on_the_structures_mesh": -1.85, "parting_C1–Cl5_Å": 3.49, "bonded": "C to 1 Ti; Cl to 1 Ti"}}, "at_the_top": {"bonds_to_the_slab_Å": {"Cl5–Ti(s)": [2.42]}, "own_bonds_Å": {"C1–H2": 1.09, "C1–H3": 1.09, "C1–H4": 1.09}, "bader_charge_e": -0.64, "bader_charges_e": {"C1": -0.11, "H2": 0.01, "H3": 0.05, "H4": -0.01, "Cl5": -0.59}, "work_function_eV": {"clean": 3.17, "with_it": 3.92}, "d_band_centre_of_the_bonded_atoms_when_clean_eV": 0.79, "moment_of_the_cell_μB": 0.9, "largest_move_of_a_slab_atom_Å": 0.17, "wavenumbers_cm-1": "232i 56 77 79 87 129 204 250 353 681 1361 1386 2996 3154 3189", "structure_Å": "C1 0.00 0.00 2.84; H2 0.73 0.71 2.46; H3 -0.16 -0.03 3.92; H4 -0.21 -0.92 2.30; Cl5 -2.11 1.34 2.42; Ti(s) -2.23 1.42 0.01"}}, "notes": ["In RPBE the reactant lies above the free molecule at this structure, so that method's rates here mean little.", "The top's structure and vibrations were found without spin. Its single point has spin, which lowers it by 0.16 eV in rev-vdW-DF2.", "No barrier was sought between the gas and its adsorbed state."], "doubts": ["Some of these results are doubtful; see the notes after them."], "notes_on_the_results": {"doubts": ["The top has a force of 0.49 eV/Å in the run that gave its energy."]}, "run_times": ["a search for a fragment's poses with the learned potential PET-MAD (101 atoms): 106 s on 16 vCPUs (AMD EPYC).", "a search for a step's saddles with the learned potential PET-MAD (101 atoms): 1,242 s on 16 vCPUs (AMD EPYC).", "rev-vdW-DF2 search for a saddle and its ends in our DFT code, with the learned potential PET-MAD choosing the steps, 3 runs (101 atoms): 678 to 7,128 s each on 16 vCPUs (AMD EPYC).", "rev-vdW-DF2 relaxation of a slab in our DFT code (96 atoms): 72 s on 16 vCPUs (Intel Xeon).", "rev-vdW-DF2 single point on a slab in our DFT code, with a search for lower electronic states, 3 runs (96 to 101 atoms): 53 to 449 s each on 16 vCPUs (AMD EPYC, Intel Xeon).", "r²SCAN+rVV10 single point on a slab in our DFT code, with a search for lower electronic states (96 atoms): 141 s on 16 vCPUs (AMD EPYC).", "optB88-vdW single point on a slab in our DFT code, with a search for lower electronic states (96 atoms): 53 s on 16 vCPUs (AMD EPYC).", "RPBE single point on a slab in our DFT code, with a search for lower electronic states (96 atoms): 125 s on 16 vCPUs (Intel Xeon).", "searches for saddles and their ends with a learned potential, and not DFT (101 atoms): 63 s on one shared H100.", "r²SCAN+rVV10 single point on a slab in our DFT code, with a search for lower electronic states (101 atoms): 232 s on 32 vCPUs (AMD EPYC).", "optB88-vdW single point on a slab in our DFT code, with a search for lower electronic states (101 atoms): 175 s on 32 vCPUs (Intel Xeon).", "RPBE single point on a slab in our DFT code, with a search for lower electronic states (101 atoms): 150 s on 32 vCPUs (Intel Xeon).", "rev-vdW-DF2 force constants of an adsorbate by finite differences in our DFT code (101 atoms): 864 s on 16 vCPUs (Intel Xeon)."]}